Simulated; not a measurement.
{"formula": "BaSrTa2O7", "space_group": "Immm", "property": "refractive index and optical absorption", "method": {"name": "r²SCAN by independent particles, moved to HSE06's gap, without excitons, local fields, phonons or spin–orbit coupling", "program": "dft", "known_error": "In our tests on 54 crystals with direct gaps over 1.2 eV, it missed the refractive index measured below the gap by 3% on average, while Abbe numbers were about a quarter too high, and absorption near the edge was often only half the measured."}, "notes": ["The onsets share the error of HSE06's gap. In our tests on 25 oxides of early transition metals to which it gave 2 to 4 eV, HSE06 missed the measured gap, mostly an edge of absorption, by 0.4 eV on average, and was usually too wide.", "The remaining notes are on the crystal's structure and ground state.", "The gap in r²SCAN is typically 20 to 30% too narrow, by our tests."], "values": {"refractive_index_at_long_wavelengths": 2.02, "electronic_permittivity": 4.06, "refractive_index_at_589_nm": 2.06, "refractive_index_at_589_nm_by_polarisation": {"along a": 2.05, "along b": 2.06, "along c": 2.08}, "birefringence_at_long_wavelengths": 0.033, "birefringence_at_589_nm": 0.031, "abbe_number": 32, "onset_of_direct_absorption_at_1_per_μm_eV": 4.8, "onset_above_band_gap_eV": 1.05, "onset_of_direct_absorption_at_10_per_μm_eV": 5.03, "direct_absorption_at_589_nm_per_μm": 0, "efficiency_of_an_ideal_solar_cell_0.5_μm_thick_by_direct_absorption_percent": 0.0}, "structure": {"cell": {"a": 3.993, "b": 7.838, "c": 20.297}, "sites": [["Ba", "4i", 0, 0, 0.2379], ["Sr", "2a", 0, 0, 0], ["Sr", "2d", 0.5, 0, 0.5], ["Ta", "8l", 0, 0.252, 0.3972], ["O", "4h", 0, 0.2129, 0.5], ["O", "4i", 0, 0, 0.3876], ["O", "4j", 0.5, 0, 0.0794], ["O", "8l", 0, 0.2464, 0.0924], ["O", "8l", 0, 0.2966, 0.3072]], "relaxed_in": "r²SCAN", "starting_structure": "a measured one from the Crystallography Open Database"}, "ground_state": {"method": "r²SCAN", "program": "dft", "energy_above_hull_meV_per_atom": 0, "magnetic_order": "none"}, "notes_on_the_results": {"notes": ["Every transition is moved up by 1.00 eV, which makes the least direct gap 4.21 eV, as in HSE06. The band gap in HSE06 is 3.74 eV, and without phonons nothing is absorbed between the two.", "The transition across r²SCAN's least direct gap, at Γ, is forbidden or nearly so: its Kane energy 2|p|²/m is under 0.01 eV. The first transition at that point whose mean Kane energy is 1 eV or more lies 0.61 eV higher.", "Direct absorption that is under 1 per μm, but can still matter in a thick piece, begins at the least direct gap of 4.21 eV.", "Some polarisation reaches 1 per μm at 4.69 eV, and at 5.54 eV all of them do, a spread of 0.85 eV. By axis, it is first reached at 4.69 eV along a, 4.81 eV along b and 5.54 eV along c.", "Up to 11 eV, the mean ε₂, smoothed, has a peak of 5.8 at 7.6 eV."]}, "run_times": {"this_property": ["HSE06 single point (22 atoms, 36 k-points): 59 s on 16 vCPUs (AMD EPYC).", "r²SCAN single point with independent-particle optics, 2 runs (22 atoms, 60 k-points): 26 s (1 k-point for the optics, 76 empty bands) and 10 min (108 empty bands) on 4 vCPUs (AMD EPYC).", "Together these used 57 vCPU-minutes."]}}